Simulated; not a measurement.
{"title": "H₂Se(g) → SeH* + H*, at neighbouring atoms of two dimers in one row (bare Si and bare Si) on Si(001)-2×1", "sort": "dissociative adsorption", "process": "epitaxy on Si from the vapour, or its doping, pretreatment or contamination", "equation": "H₂Se(g) → SeH* + H*", "surface": "Si(001)-2×1: rows of dimers, eight to a cell. It is clean. The site is neighbouring atoms of two dimers in one row (Si and Si), which are bare. In the equation, * marks a group on the surface.", "molecules": ["hydrogen selenide"], "series": [{"series": "dissociative adsorption, as the reaction changes (crystal: Si; face: (001)-2×1; cover of the other sites: none; at neighbouring atoms of two dimers in one row (bare Si and bare Si))", "what_changes": "the reaction", "here": "H₂Se(g) → SeH* + H*"}, {"series": "dissociative adsorption, as the site changes (reaction: H₂Se(g) → SeH* + H*; crystal: Si; face: (001)-2×1; cover of the other sites: none)", "what_changes": "the site", "here": "at neighbouring atoms of two dimers in one row (bare Si and bare Si)"}, {"series": "dissociative adsorption, as the crystal changes (reaction: H₂Se(g) → SeH* + H*; face: (001)-2×1; cover of the other sites: none; site: neighbouring atoms of two dimers in one row)", "what_changes": "the crystal", "here": "Si, at neighbouring atoms of two dimers in one row (bare Si and bare Si)"}, {"series": "dissociative adsorption, as the cover of the other sites changes (reaction: H₂Se(g) → SeH* + H*; crystal: Si; face: (001)-2×1; at neighbouring atoms of two dimers in one row (bare Si and bare Si))", "what_changes": "the cover of the other sites", "here": "none"}], "method": {"slab": "The slab has 7 atomic layers, and was built at the bulk's r²SCAN+rVV10 lattice constants. Its lowest two layers are held, as is the underside's ending of H. The top's reconstruction and cover were chosen, and weren't tested against others. For this record DFT relaxed all but the 64 held atoms of the slab's 144 (Si₁₁₂H₃₂), in a periodic cell of 15.37 by 15.37 Å at 90° (2.36 nm²) that is 25 Å high.", "dft": "Plane-wave PAW DFT in our DFT code, with a cutoff of 510 eV (around which the plane waves fade out), the single k-point (0.25, 0.25), Gaussian smearing of 0.02 eV and a dipole correction. Each gas is one molecule in a box, at the same cutoff. Structures were converged on r²SCAN+rVV10's own forces, to 0.03 eV/Å unless a doubt says otherwise, by our optimiser, in which a learned potential only chooses the next point. Each energy is then a single point with a search for lower electronic states, magnetic ones included. The values in HSE06-D3(BJ), rev-vdW-DF2 and RPBE are such single points on r²SCAN+rVV10's structures, and not those methods' own minima or saddles. RPBE has no dispersion term, so can put a state that dispersion binds, as it does a large adsorbed molecule, far too high.", "search": "Paths were searched with the potential PET-MAD (PET-MAD-S 1.6, learned from r²SCAN without spin), with D3(BJ) added. From 2 choices of reacting atoms it relaxed 80 poses with the bonds half made, tried to climb from 6 of them to saddles, and drove the bonds from 10 other starts, and found 6 paths, repeats included. One of the lowest paths was then tried in DFT. A lower path, or another reaction altogether, may exist. Any barrier between the gas and the path's start wasn't searched for in DFT.", "zero_point_terms": "They are harmonic, from the vibrations of 10 atoms at and around the reacting bonds, with all the others held. Each is for r²SCAN+rVV10's own states, and needn't suit a method whose value is between others."}, "known_errors": ["This sort of step missed our check against measurements. Against 3 measured activation energies of hydrides' and HCl's sticking on Si(001) and Ge(001), with zero-point terms added and the lowest of our mechanisms for each, r²SCAN+rVV10 was off by 0.33 eV on average (98% of their mean size), and too low in each. On the same structures the error was 0.26 eV (77%) in HSE06-D3(BJ), 0.21 eV (62%) in rev-vdW-DF2, 0.19 eV (57%) in RPBE. An apparent activation energy of sticking is only a rough measure of the saddle's energy from the gas.", "In 94 random steps of this kind, a second search with two to four times the tries found a path more than 0.1 eV lower, or one with no barrier, in 6, where barriers averaged 1.0 eV. Six slower ones hadn't ended, and neither search can find a mechanism that wasn't among its routes.", "On our structures, mostly of non-metals, VASP's single points repeated 133 of r²SCAN+rVV10's barriers to 0.008 eV on average (1% of their mean size), and 159 reaction energies to 0.012 eV (1%). A finer k-mesh moved such values by under 0.01 eV on average (under 1%), and by 0.17 eV at most.", "Energies are electronic ones, extrapolated to no smearing, with no zero-point, thermal or entropy terms and no spin–orbit coupling. They hold for this slab and coverage, and the slab's size wasn't varied for this case."], "doubts": ["Some of these results are doubtful; see the notes after them."], "reacting_bonds": {"site_and_mechanism": "SeH goes to a surface Si atom and H to the other", "bonds_to_form": ["Se145–Si15", "H146–Si11"], "bonds_to_break": ["Se145–H146"]}, "outcome": "No barrier was found along this path. DFT followed it downhill to the reacted state. It starts 0.28 eV below the reactants apart, with the gas's nearest atom 3.1 Å from one of the surface's.", "values": [{"quantity": "barrier from the path's start to its end", "definition": "No saddle was found, in r²SCAN+rVV10. The other methods didn't test that.", "eV": {"r²SCAN+rVV10": 0.0}}, {"quantity": "reaction energy", "definition": "The energy of the path's end less that of the reactants apart. It's negative where the step releases energy. The product is the minimum in which this path ends, relaxed again from a start with unpaired spins, and may not be the lowest.", "eV": {"r²SCAN+rVV10": -2.64, "HSE06-D3(BJ)": -2.61, "rev-vdW-DF2": -2.21, "RPBE": -1.82}, "agreement": "The slab's 3 methods with dispersion agree on the sign, and span 0.43 eV, or 16% of r²SCAN+rVV10's value. RPBE, without dispersion, has the same sign as r²SCAN+rVV10.", "zero_point_term_to_add_eV": {"r²SCAN+rVV10": 0.08}}], "notes": ["HSE06-D3(BJ)'s values are less sure, since the program warned of the surface before the step and the path's end (dispersion reference change)."], "states": {"about": "All of these are r²SCAN+rVV10's, unless a key names another method. An atom's number is its place in the cell, and a bonded neighbour is any atom within about 1.3 times the sum of the covalent radii, which at a saddle can be a mere contact. Energies count from the surface before the step, with any arriving gas far away. Stiff vibrations are the harmonic ones above 1300 cm⁻¹, of the atoms around the reacting bonds alone. Bader's charges are left out where their basins were doubtful, and on a slab with covalent bonds between like atoms, where their signs can mislead. Löwdin's are on another scale, and are too positive by the electrons that their orbitals miss, as their mean shows. Atoms' moments are Hirshfeld's. A slab's gap and edges are those of the whole thin slab at its k-points, surface states and underside included, so they aren't the material's own. Those points omit Γ, so they can overstate even the slab's gap, and serve only to compare states. Where a molecule has no bound empty level, its LUMO is a state of its box. The dipole is the whole cell's, and is positive where its positive end is on top.", "in_order": [{"state": "the surface before the step", "is": "a minimum", "bonded_neighbours_Å": {"Si11": "Si12 2.34, Si23 2.39, Si27 2.39", "Si15": "Si27 2.33, Si31 2.33, Si16 2.34"}, "loewdin_charges_e": {"Si11": -0.12, "Si15": 0.24, "mean of all atoms": 0.04}, "gap_eV": {"r²SCAN+rVV10": 0.58, "HSE06-D3(BJ)": 0.96}, "band_edges_from_the_vacuum_eV": {"r²SCAN+rVV10": {"highest_filled": -5.34, "lowest_empty": -4.76}, "HSE06-D3(BJ)": {"highest_filled": -5.51, "lowest_empty": -4.55}}, "dipole_e_Å": -0.33}, {"state": "the arriving gas", "is": "a molecule of H₂Se", "lengths_Å": {"Se145–H146": 1.46}, "stiff_vibrations_per_cm": [2427, 2441], "bonded_neighbours_Å": {"Se145": "H147 1.46, H146 1.46", "H146": "Se145 1.46"}, "loewdin_charges_e": {"Se145": -0.11, "H146": 0.12, "mean of all atoms": 0.04}, "homo_lumo_gap_eV": {"r²SCAN+rVV10": 5.63, "HSE06-D3(BJ)": 5.88}}, {"state": "the path's start", "is": "no minimum, but the point from which DFT's free relaxation began, as the potential's search placed it", "energy_eV": -0.28, "lengths_Å": {"Se145–Si15": 3.91, "H146–Si11": 3.1, "Se145–H146": 1.47}}, {"state": "the path's end", "is": "a minimum", "energy_eV": -2.64, "lengths_Å": {"Se145–Si15": 2.3, "H146–Si11": 1.49, "Se145–H146": 3.93}, "stiff_vibrations_per_cm": [2177, 2335], "bonded_neighbours_Å": {"Si11": "H146 1.49, Si23 2.36, Si27 2.36, Si12 2.39", "Si15": "Se145 2.30, Si27 2.36, Si31 2.36, Si16 2.40", "Se145": "H147 1.47, Si15 2.30", "H146": "Si11 1.49"}, "loewdin_charges_e": {"Si11": 0.18, "Si15": 0.22, "Se145": -0.14, "H146": -0.03, "mean of all atoms": 0.04}, "moments_muB": {"cell": 0.0, "Si12": 0.56, "Si16": -0.55}, "gap_eV": {"r²SCAN+rVV10": 0.57, "HSE06-D3(BJ)": 0.93}, "dipole_e_Å": -0.28}]}, "structures": {"about": "Positions in Å of the reacting groups and the atoms that hold them, with the vacuum along +z. The slab is periodic in its plane, so two bonded atoms may be printed a cell apart. The minima and saddles are r²SCAN+rVV10's.", "the path's start": "Si11 8.32 7.68 15.26; Si12 10.55 7.69 14.53; Si15 8.67 11.52 14.65; Si16 10.94 11.52 15.30; Si23 7.79 5.87 13.81; Si27 7.80 9.51 13.82; Si31 7.80 13.54 13.83; Se145 8.33 10.70 18.45; H146 8.59 9.40 17.83; H147 7.01 10.23 18.89", "the path's end": "Si11 8.42 7.69 15.00; Si12 10.81 7.67 14.92; Si15 8.35 11.55 14.97; Si16 10.76 11.53 14.94; Si23 7.78 5.80 13.75; Si27 7.78 9.60 13.77; Si31 7.80 13.52 13.80; Se145 7.67 11.51 17.16; H146 7.88 7.66 16.38; H147 6.24 11.53 16.79"}, "notes_on_the_results": {"doubts": ["A further relaxation, which began with an unpaired electron on each lone dangling bond, lowered the path's end by 0.15 eV in r²SCAN+rVV10, and the values use that form. The way to it wasn't calculated, and any other state with two such bonds may be too high by about as much."]}, "run_times": ["relaxations with the learned potential PET-MAD and D3(BJ) (144 atoms): 34 s on 8 vCPUs (AMD EPYC).", "r²SCAN+rVV10 relaxation in our DFT code, with the learned potential PET-MAD choosing the steps, 6 runs (144 to 149 atoms): 44 to 625 s each on 16 vCPUs (AMD EPYC, Intel Xeon).", "r²SCAN+rVV10 single point in our DFT code, with a search for lower electronic states, 7 runs (144 to 147 atoms): 110 to 548 s each on 16 vCPUs (AMD EPYC, Intel Xeon).", "search for the step's paths with the learned potential PET-MAD and D3(BJ) (147 atoms): 1,792 s on 16 vCPUs (AMD EPYC).", "r²SCAN+rVV10 relaxation of a molecule in our DFT code, with the learned potential PET-MAD choosing the steps (3 atoms): 20 s on 8 vCPUs (AMD EPYC).", "r²SCAN+rVV10 single point of a molecule in our DFT code, with a search for lower electronic states (3 atoms): 17 s on 8 vCPUs (AMD EPYC).", "r²SCAN+rVV10 search for saddles and their ends in our DFT code, with the learned potential PET-MAD choosing the steps (147 atoms): 1,235 s on 16 vCPUs (AMD EPYC 9755).", "rev-vdW-DF2 single point of a molecule in our DFT code, with a search for lower electronic states (3 atoms): 12 s on 8 vCPUs (AMD EPYC).", "RPBE single point of a molecule in our DFT code, with a search for lower electronic states (3 atoms): 6 s on 8 vCPUs (AMD EPYC).", "HSE06-D3(BJ) single point of a molecule in our DFT code, with a search for lower electronic states (3 atoms): 12 s on 8 vCPUs (AMD EPYC).", "rev-vdW-DF2 single point in our DFT code, with a search for lower electronic states, 2 runs (144 to 147 atoms): 54 to 319 s each on 16 vCPUs (AMD EPYC, Intel Xeon).", "RPBE single point in our DFT code, with a search for lower electronic states, 2 runs (144 to 147 atoms): 43 to 176 s each on 16 vCPUs (AMD EPYC, Intel Xeon).", "HSE06-D3(BJ) single point in our DFT code, with a search for lower electronic states (144 atoms): 22 s on one H200.", "HSE06-D3(BJ) single point in our DFT code, with a search for lower electronic states (147 atoms): 852 s on 16 vCPUs (Intel Xeon).", "r²SCAN+rVV10 force constants by finite differences in our DFT code, 2 runs (144 to 147 atoms): 349 to 7,548 s each on 16 vCPUs (AMD EPYC, Intel Xeon).", "r²SCAN+rVV10 force constants by finite differences in our DFT code (3 atoms): 35 s on 8 vCPUs (AMD EPYC)."]}